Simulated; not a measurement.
{"series": "Cu in place of Ni at the grain boundaries of NiSi2 (fluorite)", "what_changes": "the boundary", "about": "These values are gathered from the members' own records, and the series may have further members that aren't given here. A pair of members is compared in the methods that have both. The methods disagree on it if two put it in opposite orders, each by more than any stated margin, and it's otherwise too close to tell if one is within that margin. Signs are counted likewise. A percentage is null where the mean size is within the margin. Agreement between methods doesn't show that they're right.", "quantities": [{"quantity": "segregation energy, in eV: the guest's lowest form at the boundary less its lowest in the bulk, so negative where it's bound", "methods_and_checks": ["r²SCAN relaxations, from a learned potential's search, with the other methods as single points on those structures, scaled to their own lattices. They're at 0 K, with one guest in a small periodic cell. A guest is kept to its named sort of site, in the bulk too, though it may prefer another. In our tests on 6 cases in conducting compounds, twice the area moved the lowest segregation energy by 0.03 eV on average (3% of the mean size, and at most 0.05 eV), and the change in the work of separation by 0.02 eV on average (2% of the mean size, and at most 0.03 eV). Harder searches on other potentials found a form over 0.05 eV lower, in the bulk or at the boundary, in 1 of 20 random cases, and on the faces in 1 of 20. The wider cells were of NiAl, RuAl and TiN, the searches were in those, ZrN and TaN, and neither had a silicide or an antisite. Too few measurements could be compared to pass or fail our segregation energies in conducting compounds. Against the only one, a loosely measured free energy in NiAl, r²SCAN bound the guest too strongly, by 438% of the measured size."], "members": [{"member": "Σ3 (111)[1-10] symmetric tilt boundary", "r²SCAN": -0.77, "PBEsol": -0.68, "RPBE": -0.6}, {"member": "Σ11 (113)[1-10] symmetric tilt boundary", "r²SCAN": -0.54, "PBEsol": -0.47, "RPBE": -0.42}, {"member": "Σ5 (310)[001] symmetric tilt boundary", "r²SCAN": -1.45, "PBEsol": -1.28, "RPBE": -1.2}, {"member": "Σ5 (210)[001] symmetric tilt boundary", "r²SCAN": -1.27, "PBEsol": -1.08, "RPBE": -1.03}], "agreement": {"margin": 0.05, "all methods": {"on_each_member's_sign": {"agree": 4, "disagree": 0}, "on_each_pair's_order": {"agree": 6, "disagree": 0}}, "PBEsol against r²SCAN": {"on_each_member's_sign": {"agree": 4, "disagree": 0}, "on_each_pair's_order": {"agree": 6, "disagree": 0}, "mean_difference": 0.13, "mean_absolute_difference_as_percent_of_the_mean_size": 12.9, "mean_absolute_difference_in_changes_between_members_as_percent_of_their_mean_size": 13.6}, "RPBE against r²SCAN": {"on_each_member's_sign": {"agree": 4, "disagree": 0}, "on_each_pair's_order": {"agree": 6, "disagree": 0}, "mean_difference": 0.195, "mean_absolute_difference_as_percent_of_the_mean_size": 19.4, "mean_absolute_difference_in_changes_between_members_as_percent_of_their_mean_size": 14.2}}}, {"quantity": "change in the ideal work of separation, in eV for each guest, when the boundary is parted into two free faces, with the guest in its lowest form on or just under either face", "methods_and_checks": ["r²SCAN relaxations, from a learned potential's search, with the other methods as single points on those structures, scaled to their own lattices. They're at 0 K, with one guest in a small periodic cell. A guest is kept to its named sort of site, in the bulk too, though it may prefer another. In our tests on 6 cases in conducting compounds, twice the area moved the lowest segregation energy by 0.03 eV on average (3% of the mean size, and at most 0.05 eV), and the change in the work of separation by 0.02 eV on average (2% of the mean size, and at most 0.03 eV). Harder searches on other potentials found a form over 0.05 eV lower, in the bulk or at the boundary, in 1 of 20 random cases, and on the faces in 1 of 20. The wider cells were of NiAl, RuAl and TiN, the searches were in those, ZrN and TaN, and neither had a silicide or an antisite. Too few measurements could be compared to pass or fail our changes to cohesion in conducting compounds. r²SCAN had the right sign for 0 of 2 guests that mechanical tests find to strengthen NiAl's boundaries, or for 2 of 2 with the guest left where the cut finds it. No other compound was checked."], "members": [{"member": "Σ3 (111)[1-10] symmetric tilt boundary", "r²SCAN": 0.36, "PBEsol": 0.32, "RPBE": 0.28}, {"member": "Σ11 (113)[1-10] symmetric tilt boundary", "r²SCAN": -0.72, "PBEsol": -0.67, "RPBE": -0.64}, {"member": "Σ5 (310)[001] symmetric tilt boundary", "note": "Relaxed again without the guest, the host of the form that the cut leaves ends in another form, 0.23 eV below the clean parted cell in r²SCAN. The guest's energies there count from that host. If it takes that form only once the guest has gone, they're too high by as much. So its faces are metastable, and the value of a guest that disturbs them is unsure by up to about 0.9 eV. ", "r²SCAN": -0.22, "PBEsol": -0.31, "RPBE": -0.17}, {"member": "Σ5 (210)[001] symmetric tilt boundary", "note": "Relaxed again without the guest, the host of the lowest form on the faces ends in another form, 0.18 eV below the clean parted cell in r²SCAN. The guest's energies there count from that host. If it takes that form only once the guest has gone, they're too high by as much. ", "r²SCAN": -0.58, "PBEsol": -0.59, "RPBE": -0.53}], "agreement": {"margin": 0.05, "all methods": {"on_each_member's_sign": {"agree": 4, "disagree": 0}, "on_each_pair's_order": {"agree": 6, "disagree": 0}}, "PBEsol against r²SCAN": {"on_each_member's_sign": {"agree": 4, "disagree": 0}, "on_each_pair's_order": {"agree": 6, "disagree": 0}, "mean_difference": -0.0225, "mean_absolute_difference_as_percent_of_the_mean_size": 10.1, "mean_absolute_difference_in_changes_between_members_as_percent_of_their_mean_size": 12.5}, "RPBE against r²SCAN": {"on_each_member's_sign": {"agree": 4, "disagree": 0}, "on_each_pair's_order": {"agree": 6, "disagree": 0}, "mean_difference": 0.025, "mean_absolute_difference_as_percent_of_the_mean_size": 13.8, "mean_absolute_difference_in_changes_between_members_as_percent_of_their_mean_size": 13.3}}}]}